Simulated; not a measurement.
{"formula": "MgCoF5", "space_group": "C2/c", "property": "phonon spectrum", "method": {"name": "harmonic phonons by finite displacements in r²SCAN+U", "program": "Our DFT code for the forces and phonopy 4.13 for the interpolation, with our own scripts for the force constants and sums", "known_error": "In our tests of r²SCAN, 11 of 136 crystals with a measured structure had an imaginary mode, and in 7 crystals whose lowest mode was at 20i to 73i cm⁻¹, VASP's lay within 9 cm⁻¹ of it."}, "notes": ["The force constants are from frozen waves at 8 distinct wavevectors, on a superlattice that is at least 10 Å across.", "Its magnetic state has less symmetry than its space group, as has any distortion that comes with it, which can split modes, and where it makes two kinds of one named point, the softer is listed.", "The LO–TO splitting is from Born charges and ε∞ found by perturbation theory in our DFT code with PBEsol+U, on the crystal as relaxed in PBEsol+U, with a U of 3.32 eV on Co, so the longitudinal modes and the highest frequency are less sure than the rest.", "The optical frequencies at Γ are without the shift of the longitudinal modes.", "The zone's boundary is listed only where a wave doubles the cell.", "The dispersion's lines are in the reciprocal axes of the conventional cell, and run from Γ up to the wave that doubles the primitive cell. A point with * is interpolated, which is least sure for the lowest branches, and can make a real mode imaginary. At ζ = 0 the longitudinal modes have their shift for that direction. A mode with * that lies below the lowest calculated one may be the interpolation's own error. The moments make some equivalent directions unlike. Each line is only one of those, and its indices don't say which.", "A negative frequency is an imaginary one.", "Wavevectors q are in the reciprocal axes of the conventional cell.", "The remaining notes are on the crystal's structure and ground state.", "In our tests on five chlorides and bromides, the gap in r²SCAN with a U was up to 1.5 eV too narrow. We have tested no fluoride, whose gap may be several eV too narrow.", "r²SCAN+U can choose the wrong magnetic order, or give one to a crystal that really has none."], "caution": "Some of these results are doubtful; see the notes after them.", "structure": {"cell": {"a": 8.385, "b": 6.11, "c": 7.275, "beta": 116.06}, "sites": [["Mg", "4e", 0, 0.4682, 0.25], ["Co", "4a", 0, 0, 0], ["F", "4e", 0, 0.1259, 0.25], ["F", "8f", 0.0223, 0.3072, 0.955], ["F", "8f", 0.2413, 0.0366, 0.6326]], "relaxed_in": "r²SCAN+U (U = 2.3 eV on Co)", "starting_structure": "a calculated one from the Materials Project"}, "values": {"has_imaginary_modes": true, "most_imaginary_frequency_cm-1": -73, "most_imaginary_at": "q = (1/2, 1/2, 0)", "highest_frequency_cm-1": 719, "optical_frequencies_at_gamma_cm-1": [9, 51, 79, 93, 105, 128, 151, 169, 171, 173, 196, 209, 218, 224, 236, 242, 255, 262, 263, 287, 287, 294, 308, 334, 341, 342, 357, 407, 427, 462, 463, 474, 493, 493, 515, 591, 607, 611, 637], "highest_longitudinal_frequency_at_gamma_cm-1": 719, "frequencies_at_zone_boundary_cm-1": {"q = (1/2, 1/2, 0)": [-73, 33, 90, 103, 120, 128, 131, 139, 143, 167, 171, 177, 182, 182, 191, 201, 210, 221, 230, 231, 242, 257, 275, 276, 299, 304, 345, 357, 385, 386, 407, 415, 432, 465, 491, 510, 530, 543, 588, 613, 644, 656], "q = (1, 0, 0)": [-57, 63, 85, 87, 115, 115, 120, 121, 138, 165, 166, 175, 197, 200, 207, 221, 221, 223, 229, 236, 248, 253, 276, 282, 293, 303, 335, 345, 355, 360, 439, 450, 462, 462, 500, 503, 518, 538, 606, 606, 610, 632], "q = (0, 0, 1/2)": [42, 42, 80, 80, 90, 90, 107, 107, 124, 124, 145, 145, 182, 182, 219, 219, 237, 237, 249, 249, 276, 276, 289, 289, 314, 314, 341, 342, 365, 365, 399, 399, 477, 477, 497, 497, 503, 503, 617, 617, 642, 642], "q = (1/2, 1/2, 1/2)": [55, 63, 79, 102, 111, 114, 128, 129, 148, 149, 164, 167, 168, 185, 211, 212, 214, 220, 246, 248, 258, 261, 268, 274, 305, 309, 338, 340, 386, 386, 398, 399, 447, 459, 494, 499, 545, 546, 605, 616, 634, 638], "q = (1, 0, 1/2)": [57, 57, 93, 94, 115, 115, 140, 140, 157, 157, 174, 174, 198, 198, 204, 205, 219, 219, 232, 232, 252, 252, 256, 256, 303, 303, 351, 351, 389, 389, 409, 409, 463, 463, 495, 495, 527, 527, 606, 607, 634, 635]}, "dispersion_cm-1": {"(ζ, 0, 0)": {"ζ = 0": [0, 0, 0, 13, 51, 79, 93, 105, 129, 153, 169, 171, 173, 196, 209, 218, 224, 237, 242, 255, 263, 287, 287, 288, 307, 310, 334, 341, 342, 357, 427, 427, 463, 464, 474, 493, 493, 517, 607, 611, 637, 719], "ζ = 1/2*": [-44, 56, 56, 69, 92, 103, 105, 115, 151, 161, 163, 172, 183, 193, 197, 209, 221, 228, 238, 255, 255, 276, 276, 283, 293, 300, 343, 352, 352, 381, 417, 431, 462, 463, 479, 499, 517, 528, 591, 619, 621, 683], "ζ = 1": [-57, 63, 85, 87, 115, 115, 120, 121, 138, 165, 166, 175, 197, 200, 207, 221, 221, 223, 229, 236, 248, 253, 276, 282, 293, 303, 335, 345, 355, 360, 439, 450, 462, 462, 500, 503, 518, 538, 606, 606, 610, 632]}, "(0, ζ, 0)": {"ζ = 0": [0, 0, 0, 11, 51, 79, 93, 105, 129, 151, 171, 173, 174, 208, 209, 224, 236, 242, 251, 255, 262, 263, 287, 287, 294, 308, 334, 342, 357, 375, 407, 431, 462, 463, 474, 493, 515, 576, 591, 607, 637, 642], "ζ = 1/2*": [-75, 82, 92, 98, 102, 120, 134, 147, 153, 157, 158, 164, 180, 184, 193, 204, 213, 230, 240, 249, 253, 261, 264, 271, 279, 307, 332, 349, 367, 382, 414, 432, 438, 485, 487, 491, 542, 575, 597, 614, 623, 627], "ζ = 1": [-57, 63, 85, 87, 115, 115, 120, 121, 138, 165, 166, 175, 197, 200, 207, 221, 221, 223, 229, 236, 248, 253, 276, 282, 293, 303, 335, 345, 355, 360, 439, 450, 462, 462, 500, 503, 518, 538, 606, 606, 610, 632]}, "(0, 0, ζ)": {"ζ = 0": [0, 0, 0, 51, 53, 79, 93, 105, 129, 151, 169, 173, 190, 196, 215, 218, 224, 240, 242, 255, 263, 270, 287, 287, 308, 334, 338, 341, 342, 357, 413, 427, 463, 474, 493, 493, 499, 532, 607, 611, 637, 643], "ζ = 5/24*": [-21, 44, 56, 59, 67, 79, 99, 102, 131, 137, 161, 167, 181, 196, 211, 215, 234, 246, 253, 254, 258, 263, 287, 297, 305, 331, 338, 341, 349, 358, 408, 419, 469, 475, 492, 494, 498, 525, 611, 613, 638, 643], "ζ = 1/4*": [-21, 51, 59, 62, 78, 79, 101, 101, 131, 131, 156, 166, 180, 195, 210, 217, 234, 248, 252, 256, 258, 263, 286, 300, 304, 329, 339, 341, 352, 358, 406, 416, 470, 475, 493, 495, 498, 522, 612, 614, 639, 643], "ζ = 1/2": [42, 42, 80, 80, 90, 90, 107, 107, 124, 124, 145, 145, 182, 182, 219, 219, 237, 237, 249, 249, 276, 276, 289, 289, 314, 314, 341, 342, 365, 365, 399, 399, 477, 477, 497, 497, 503, 503, 617, 617, 642, 642]}}, "density_of_states": {"bin_width_cm-1": 40, "percent_of_modes": [1, 4, 9, 10, 9, 10, 12, 5, 6, 5, 4, 4, 6, 4, 2, 6, 1, 0], "percent_imaginary": 0.9}, "mean_frequency_cm-1": null, "zero_point_energy_meV_per_atom": null, "vibrational_entropy_J_per_K_mol_atoms": null, "isochoric_heat_capacity_J_per_K_mol_atoms": null}, "ground_state": {"method": "r²SCAN+U", "program": "our DFT code", "energy_above_hull_meV_per_atom": 37, "magnetic_order": "antiferromagnetic"}, "notes_on_the_results": {"notes": ["There are imaginary modes at 3 of the 8 wavevectors that were calculated. The lowest calculated mode is 73i cm⁻¹ at q = (1/2, 1/2, 0). It has 49% of its kinetic energy on F, 27% on Co and 24% on Mg, and moves the atoms mostly along c. So the crystal would distort at 0 K, unless zero-point motion prevents it. Heat can make such a structure stable, which harmonic phonons can't show.", "The sums over the modes don't count as values, since they need every mode to be real. With every imaginary mode, which is 0.9% of all, taken as a real one of the same size, the sums over the zone give a mean frequency of 297 cm⁻¹, a zero-point energy of 55.2 meV per atom, and at 298 K an entropy of 23.4 and a heat capacity of 20.5 J/(K·mol of atoms). The lowest gap in the spectrum runs from 577 to 588 cm⁻¹.", "The forces are those of its calculated antiferromagnetic order at 0 K."]}, "run_times": {"this_property": ["Our DFT code, r²SCAN+U single point, 207 runs (spin-polarised): from 29 s (28 atoms, 64 k-points) to 2.1 min (56 atoms, 32 k-points) on 16 vCPUs, summing to 4.0 h.", "Our DFT code, PBEsol+U single point, 3 runs (28 atoms, spin-polarised): from 10 s (30 k-points) to 25 s (120 k-points) on 16 vCPUs (AMD EPYC), summing to 46 s.", "Our DFT code, PBEsol+U search for the lowest filling of the orbitals (28 atoms, 8 k-points, spin-polarised, light settings): 13 s on 4 vCPUs (AMD EPYC).", "Our DFT code, PBEsol+U relaxation (28 atoms, 30 k-points, spin-polarised, 10 steps): 26 s on 16 vCPUs (AMD EPYC).", "Our DFT code, PBEsol+U single point with band energies, 2 runs (28 atoms, 120 k-points, spin-polarised): 32 s (bands at 75 k-points) and 42 s (bands at 116 k-points) on 16 vCPUs (AMD EPYC).", "Our DFT code, PBEsol+U DFPT permittivity and Born charges with their ground state (28 atoms, 60 k-points, further k-points of its own for the field's response, spin-polarised): 2.4 min on 16 vCPUs (Intel Xeon).", "phonopy, phonon spectrum and thermal properties from given force constants (14 atoms): 8 s on 4 vCPUs (AMD EPYC).", "phonopy, phonon density of states from given force constants (14 atoms): 5 s on 4 vCPUs (AMD EPYC).", "phonopy, phonon dispersion from given force constants (14 atoms): 2 s on 4 vCPUs (AMD EPYC).", "Together these used 65 vCPU-hours."]}}